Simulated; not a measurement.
{"formula": "ZrSiO4", "space_group": "I4_1/amd", "property": "relaxed structure and ground state", "method": {"name": "vdW-DF3-opt2", "program": "VASP 6.6.1", "in_general": "The crystal is relaxed with density functional theory in VASP, a plane-wave PAW code, using vdW-DF3-opt2, a nonlocal van der Waals functional, with spin. DFT starts from a learned potential's guess (PET-MAD or PET-OMat) where that lies near the starting structure, and from the starting structure too where the guess goes far. A few collinear magnetic orders are tried wherever a moment survives, and the relaxation keeps the starting symmetry unless such an order lowers it. All this is at 0 K, for perfectly ordered crystals, without zero-point energy, spin–orbit coupling or a Hubbard U. VASP gives the energies, forces and stresses, and our own optimiser moves the atoms and the cell, with the stress corrected for the finite cutoff."}, "values": {"volume_Å3_per_atom": 11.01, "density_g_per_cm3": 4.61, "formation_energy_eV_per_atom": -3.34, "band_gap_eV": 4.68, "least_direct_gap_eV": 4.93, "magnetic_order": "none"}, "structure": {"origin_choice": 2, "cell": {"a": 6.63, "c": 6.013}, "sites": [["Zr", "4a", 0, 0.75, 0.125], ["Si", "4b", 0, 0.25, 0.375], ["O", "16h", 0, 0.0655, 0.1947]], "relaxed_in": "vdW-DF3-opt2", "starting_structure": "a measured one from the Crystallography Open Database", "before_relaxation": {"space_group": "I4_1/amd", "origin_choice": 2, "cell": {"a": 6.614, "c": 5.985}, "sites": [["Zr", "4a", 0, 0.75, 0.125], ["Si", "4b", 0, 0.25, 0.375], ["O", "16h", 0, 0.0658, 0.1954]]}}, "measured": ["Measured at an unlisted temperature: a = 6.604 Å and c = 5.978 Å (Kolesov et al., European Journal of Mineralogy, 2001; COD 9005518). The relaxed volume is 1.4% larger. In the measured cell, the relaxed fractional coordinates put every atom within 0.01 Å of its measured place.", "The calculation began from the structure of COD 9002555 (Finch et al., American Mineralogist 86, 681, 2001)."], "notes_on_the_results": {"notes": ["Relaxed ZrSiO₄: space group I4_1/amd, 12 atoms in the primitive cell, 11.01 Å³ per atom, 4.61 g/cm³", "Neighbours: Zr has 8 O (4 at 2.13 and 4 at 2.28 Å). Si has 4 O at 1.63 Å [SiO₄ tetrahedron, angles 97 to 116°]. O has 1 Si at 1.63 Å and 2 Zr at 2.13 and 2.28 Å. The shortest Zr–Si distance is 3.01 Å, Zr–Zr 3.64 Å and Si–Si 3.64 Å.", "Formation energy: −3.340 eV per atom, from hcp Zr (space group P6_3/mmc), Si (space group Fd-3m) and O₂ molecules.", "Magnetism: no moments survive from a start with parallel spins.", "Band gap (vdW-DF3-opt2): 4.68 eV, indirect, from Γ to a point near k = (0.42, 0.39, 0.45). The least direct gap is 4.93 eV, at Γ. Here k is in the reciprocal axes of the conventional cell."]}, "run_times": {"this_calculation": ["VASP, vdW-DF3-opt2 single point, 2 runs (12 atoms): 57 s (32 k-points, spin-polarised, light settings) and 65 s (192 k-points) on 16 vCPUs (Intel Xeon).", "The learned potential PET-OMat, finite-difference Hessian to precondition DFT's relaxation (12 atoms): 9 s on 4 vCPUs (AMD EPYC).", "VASP, vdW-DF3-opt2 relaxation (12 atoms, 32 k-points, 3 steps): 60 s on 16 vCPUs (Intel Xeon).", "VASP, vdW-DF3-opt2 single point with band energies (12 atoms, 4×4×4 k-mesh, bands at 117 k-points): 1.9 min on 16 vCPUs (AMD EPYC).", "Together these used 80 vCPU-minutes."]}}